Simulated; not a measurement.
{"step": "Al(C2H5)F* → Al(C2H5)* + F*", "face": "NiAl(100)", "about": "Part of a network of reactions for the thermal atomic layer deposition of NiAl on itself. The slab was cut from the crystal at rev-vdW-DF2's lattice (a = 2.881 Å), and is 8.6 Å thick, with its lowest 57% of atoms held and Al outermost. In rev-vdW-DF2 its surface energy is 26% above that of the lowest face that was tried, (110), at chemical potentials midway between those of the film's equilibria with its two neighbouring solids. In rev-vdW-DF2's tests of this slab with Cl, CO and an adatom, a finer k-mesh than the energies' moved an energy of adsorption by up to 0.02 eV (1.4%), a wider cell (where the site was the same) by 0.007 eV (0.4%), and more held layers by 0.03 eV (1.9%), where the percentages are of those energies' mean size.", "method": "Plane-wave PAW DFT in our DFT code. rev-vdW-DF2 made the structures and vibrations, from starts that learned potentials proposed, and r²SCAN+rVV10, optB88-vdW and RPBE are single points on those structures. optB88-vdW is close kin to rev-vdW-DF2, so their agreement shows little, and RPBE has no dispersion, so it binds large fragments too weakly. A star marks what is adsorbed. Each fragment is alone in its cell on a clean face, where a film that grows is crowded and rough. Energies are electronic, with no zero-point energy unless they say so. The slab is Al48Ni36, with its lowest 48 atoms held, in a cell of 1.00 nm² by 27.5 Å, with a dipole correction. Its k-mesh is 2×2 shifted for structures and 3×3 shifted for energies, which are extrapolated from a Gaussian smearing of 0.2 eV. Each energy had a search for lower electronic states. rev-vdW-DF2's also tested for a magnet, and the other methods have spin only where it found one. Wavenumbers are with the slab held still, so by the reduced mass the stretch of a bond to one of its atoms is too low, by up to about half where that atom is much the lighter. Reactants and products are each at their lowest found, and apart, from runs that aren't among those timed here. Atoms count as bonded within 1.22 times the sum of their covalent radii plus 0.1 Å, and hollows of different stacking aren't told apart.", "search": "The learned potential PET-MAD began 18 scans and 40 guesses with the bonds half made, and refined the lowest, which it also tried at 24 other places. Another learned potential climbed from 32 copies of the lowest tops. DFT tried 3 of the lowest paths, and a lower one may exist. Moves between sites and conformers are taken to be faster than the step. One calculator jumped between all these structures, which is the likely cause of any warning on its trajectory's energy.", "known_errors": ["Against 15 barriers of small molecules on Ru, Rh, Ir and NiAl, derived from measurements (three are those of functionals that match molecular beams, one of them RPBE), the mean absolute error was 0.41 eV (46% of the mean size) in rev-vdW-DF2, 0.50 (55%) in r²SCAN+rVV10, 0.35 (39%) in optB88-vdW and 0.16 (18%) in RPBE. On average rev-vdW-DF2 put the 7 from the gas 0.56 eV (77%) too low, the 5 splittings on the surface 0.29 eV (31%) too low and the 3 recombinations 0.28 eV (22%) too high. In rev-vdW-DF2, 29 differences between them of over 0.2 eV (0.87 on average) were 58% off, and 86% had the right sign. So rev-vdW-DF2 missed our pass mark (0.2 eV and 25%, with differences under 50% off and 85% right in sign). RPBE met it. Trends between faces are barely tested. No measured case had a halogen, a precursor or a large ligand, or was on Mo or a silicide.", "In all 26 whole reactions that were checked against tabulated enthalpies (of metal halides, carbonyls and RuO₄), all four methods put the way from the gaseous precursor to the film too far uphill, by a mean 1.6 to 1.9 eV a molecule (47% to 57% of the mean size). Their spread doesn't show this error, and how it's shared among the steps is unknown.", "A random 162 steps were searched again on PET-MAD alone, about three times as hard and from another seed. In rev-vdW-DF2 its top was over 0.1 eV lower (about 14% of a typical barrier) in 24, and that much higher in 11. Only 10 of the lower ones were converged saddles that lead to the products, and those were at most 0.5 eV lower.", "As a test of the program alone, VASP made r²SCAN+rVV10 single points on the same structures for 1099 steps of smaller fragments without spin. Its barriers differed from our DFT code's by a mean 0.004 eV (0.6% of their mean size), and by at most 0.03."], "outcome": "The top is a saddle that was converged on DFT's forces, with a negative curvature along its mode. DFT relaxations from its two sides gave the structures before and after it. Those could stop at 0.05 eV/Å, so either may be a shelf and no true minimum.", "top_above_the_reactants_eV": {"rev-vdW-DF2": 0.38, "r²SCAN+rVV10": 0.49, "optB88-vdW": 0.35, "RPBE": 0.32, "range": "0.17 eV, 44% of their mean size (0.14 eV without RPBE)"}, "reaction_energy_eV": {"rev-vdW-DF2": -0.38, "r²SCAN+rVV10": -0.36, "optB88-vdW": -0.4, "RPBE": -0.53, "range": "0.17 eV, 41% of their mean size (0.04 eV without RPBE)", "signs": "agree"}, "rates": {"about": "By transition-state theory, at kT/h over the highest in free energy of the top and the two sides, with no tunnelling, diffusion or count of equivalent paths. Where two fragments meet, a constant is per site, and is to be multiplied by both coverages. The adsorbate's atoms vibrate harmonically on a rigid slab, with imaginary modes and those under 50 cm⁻¹ raised to that, which understates the entropy of what is loosely bound.", "°C": [200, 300, 400], "forward": {"rev-vdW-DF2_zero_point_change_to_the_top_eV": -0.01, "rev-vdW-DF2_prefactor_over_the_top_at_300_°C_per_s": "5.6e+12", "log10_rate_constant_per_s": {"rev-vdW-DF2": [8.8, 9.5, 10.0], "r²SCAN+rVV10": [7.6, 8.5, 9.2], "optB88-vdW": [9.1, 9.8, 10.2], "RPBE": [9.4, 10.0, 10.5], "range": [1.8, 1.5, 1.3], "range_without_RPBE": [1.5, 1.3, 1.0]}}, "backward": {"rev-vdW-DF2_zero_point_change_to_the_top_eV": -0.01, "rev-vdW-DF2_prefactor_over_the_top_at_300_°C_per_s": "3.1e+12", "log10_rate_constant_per_s": {"rev-vdW-DF2": [4.5, 5.9, 6.9], "r²SCAN+rVV10": [3.5, 5.1, 6.2], "optB88-vdW": [4.6, 6.0, 7.0], "RPBE": [3.5, 5.1, 6.2], "range": [1.1, 0.9, 0.8], "range_without_RPBE": [1.1, 0.9, 0.8]}}}, "in_rev-vdW-DF2": {"apart": {"Al(C2H5)F*": "Al to 4 Al; F to 1 Al", "Al(C2H5)*": "Al to 4 Al", "F*": "F to 1 Al"}, "along_the_path": {"before": {"eV_against_the_top_on_the_structures_mesh": -0.38, "parting_Al1–F9_Å": 1.91, "bonded": "Al to 4 Al; F to 1 Al"}, "top": {"eV_against_the_top_on_the_structures_mesh": 0.0, "parting_Al1–F9_Å": 2.94, "bonded": "Al to 2 Al; F to 1 Al"}, "after": {"eV_against_the_top_on_the_structures_mesh": -0.64, "parting_Al1–F9_Å": 4.51, "bonded": "Al to 4 Al; F to 1 Al"}}, "at_the_top": {"bonds_to_the_slab_Å": {"Al1–Al(s)": [2.55, 2.6], "F9–Al(s)": [1.72]}, "own_bonds_Å": {"Al1–C2": 1.98, "C2–H3": 1.1, "C2–H4": 1.1, "C2–C5": 1.54, "C5–H6": 1.1, "C5–H7": 1.1, "C5–H8": 1.1}, "bader_charge_e": "not given, as its basins were doubtful", "work_function_eV": {"clean": 4.22, "with_it": 4.33}, "largest_move_of_a_slab_atom_Å": 0.17, "wavenumbers_cm-1": "74i 18 43 71 101 113 151 181 223 267 522 591 595 899 928 973 1158 1211 1364 1391 1449 1456 2925 2931 2963 2982 3000", "structure_Å": "Al1 0.00 0.00 2.16; C2 0.15 0.12 4.13; H3 -0.68 0.75 4.49; H4 -0.01 -0.88 4.55; C5 1.50 0.70 4.58; H6 1.67 1.71 4.17; H7 1.56 0.78 5.68; H8 2.34 0.07 4.25; F9 0.58 2.86 1.83; Al(s) -1.19 0.71 0.03; Al(s) 1.32 -0.86 0.09; Al(s) 0.49 3.06 0.13"}}, "run_times": ["a search for a fragment's poses with the learned potential PET-MAD (93 atoms): 486 s on 16 vCPUs (AMD EPYC).", "a search for a step's saddles with the learned potential PET-MAD (93 atoms): 875 s on 16 vCPUs (AMD EPYC).", "rev-vdW-DF2 search for a saddle and its ends in our DFT code, with the learned potential PET-MAD choosing the steps (93 atoms): 3,278 s on 16 vCPUs (AMD EPYC).", "rev-vdW-DF2 relaxation of a slab in our DFT code (84 atoms): 53 s on 16 vCPUs (Intel Xeon).", "rev-vdW-DF2 single point on a slab in our DFT code, with a search for lower electronic states, 3 runs (84 to 93 atoms): 37 to 933 s each on 16 vCPUs (AMD EPYC, Intel Xeon).", "r²SCAN+rVV10 single point on a slab in our DFT code, with a search for lower electronic states, 2 runs (84 to 93 atoms): 130 to 193 s each on 16 vCPUs (AMD EPYC).", "optB88-vdW single point on a slab in our DFT code, with a search for lower electronic states, 2 runs (84 to 93 atoms): 64 to 73 s each on 16 vCPUs (AMD EPYC, Intel Xeon).", "RPBE single point on a slab in our DFT code, with a search for lower electronic states, 2 runs (84 to 93 atoms): 44 to 47 s each on 16 vCPUs (Intel Xeon).", "searches for saddles and their ends with a learned potential, and not DFT (93 atoms): 28 s on one shared H100.", "rev-vdW-DF2 force constants of an adsorbate by finite differences in our DFT code, 2 runs (93 atoms): 366 to 626 s each on 16 vCPUs (AMD EPYC, Intel Xeon)."]}